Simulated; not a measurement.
{"formula": "Rb2GeS3", "space_group": "C2/m", "property": "Seebeck coefficient against doping and temperature", "of": {"carriers": "holes"}, "method": {"name": "Boltzmann equation at a constant relaxation time, on r²SCAN's bands with spin–orbit coupling and without rVV10", "program": "The DFT code and BoltzTraP2 26.3.1", "known_error": "In our only tests with gaps over 1 eV in r²SCAN, on three oxides and TiCoSb, whose gaps reach 2.2 eV, it fell short of all 14 measured coefficients, typically by a third."}, "notes": ["BoltzTraP2 interpolated the bands from 122 k-points that symmetry leaves distinct, and misses further points near the edges by about 1 meV.", "Each mass is that of one parabolic band with as many holes and the same conductivity or Seebeck coefficient.", "The values without an axis are for grains of all orientations side by side. In so low a symmetry the axes are the conductivity's principal ones, which are found anew at each doping and temperature.", "While one sign of carrier conducts, the coefficient depends on how the relaxation time changes with energy, and not on its length. The second set of values has scattering in proportion to the density of states, which in doped crystals missed measurements by more, nearly always falling short, and sometimes had the wrong sign.", "Doping only moves the Fermi level in the static crystal's bands, which is crude at 10²¹ per cm³. Phonon drag and polarons are left out, and whether the crystal can be so doped or so heated isn't calculated.", "The remaining notes are on the crystal's structure and ground state.", "The gap in r²SCAN+rVV10 is typically 20 to 30% too narrow, by our tests."], "caution": "Some of these results are doubtful; see the notes after them.", "structure": {"cell": {"a": 13.328, "b": 6.864, "c": 9.581, "beta": 124.89}, "sites": [["Rb", "4i", 0.082, 0, 0.3626], ["Rb", "4i", 0.3059, 0, 0.1844], ["Ge", "4i", 0.3804, 0, 0.8144], ["S", "4g", 0, 0.2552, 0], ["S", "4i", 0.2035, 0, 0.7739], ["S", "4i", 0.3873, 0, 0.5949]], "relaxed_in": "r²SCAN+rVV10", "starting_structure": "a measured one from the Crystallography Open Database"}, "values": {"net_doping_per_cm3": [1e+18, 1e+19, 1e+20, 1e+21], "seebeck_coefficient_microvolt_per_K": {"300 K": [644, 447, 259, 109], "600 K": [762, 564, 367, 182], "900 K": [818, 619, 422, 229]}, "seebeck_coefficient_with_scattering_by_density_of_states_microvolt_per_K": {"300 K": [548, 351, 161, 5], "600 K": [672, 474, 278, 96], "900 K": [742, 543, 346, 158]}, "seebeck_coefficient_by_axis_microvolt_per_K": {"best conducting": {"300 K": [645, 447, 259, 108], "600 K": [768, 570, 374, 190], "900 K": [826, 628, 430, 238]}, "second": {"300 K": [626, 429, 238, 91], "600 K": [741, 543, 347, 172], "900 K": [807, 609, 411, 219]}, "third": {"300 K": [678, 482, 296, 134], "600 K": [774, 576, 378, 174], "900 K": [808, 610, 412, 216]}}, "conductivity_over_relaxation_time_1e18_per_ohm_m_s": {"300 K": [0.0084, 0.083, 0.78, 5.0], "600 K": [0.0039, 0.039, 0.38, 3.2], "900 K": [0.0027, 0.027, 0.26, 2.4]}, "conductivity_over_relaxation_time_by_axis_1e18_per_ohm_m_s": {"best conducting": {"300 K": [0.013, 0.13, 1.2, 7.6], "600 K": [0.0061, 0.061, 0.6, 5.0], "900 K": [0.0043, 0.043, 0.42, 3.9]}, "second": {"300 K": [0.0082, 0.081, 0.74, 4.2], "600 K": [0.0032, 0.032, 0.31, 2.5], "900 K": [0.002, 0.02, 0.2, 1.8]}, "third": {"300 K": [0.0042, 0.042, 0.4, 3.2], "600 K": [0.0025, 0.025, 0.25, 2.1], "900 K": [0.0017, 0.017, 0.17, 1.5]}}, "fermi_level_below_the_valence_band_top_eV": {"300 K": [-0.13, -0.07, -0.01, 0.07], "600 K": [-0.34, -0.22, -0.1, 0.02], "900 K": [-0.58, -0.4, -0.22, -0.04]}, "conductivity_mass_in_electron_masses": {"300 K": [3.4, 3.4, 3.6, 5.6], "600 K": [7.2, 7.2, 7.3, 8.9], "900 K": [11, 11, 11, 12]}, "seebeck_mass_in_electron_masses": {"300 K": [3.2, 3.2, 3.4, 4.0], "600 K": [4.0, 4.0, 4.0, 4.1], "900 K": [4.1, 4.1, 4.1, 4.1]}, "highest_power_factor_over_relaxation_time_1e10_W_per_m_K2_s": {"300 K": 6.9, "600 K": 10, "900 K": 12}, "doping_at_that_power_factor_per_cm3": {"300 K": 4e+20, "600 K": 1e+21, "900 K": 1e+21}, "seebeck_coefficient_at_that_power_factor_microvolt_per_K": {"300 K": 158, "600 K": 182, "900 K": 229}, "gap_of_these_bands_eV": 2.66}, "ground_state": {"method": "r²SCAN+rVV10", "program": "dft", "energy_above_hull_meV_per_atom": 0, "magnetic_order": "none"}, "notes_on_the_results": {"notes": ["The bands have a gap of 2.66 eV, against a gap of 2.66 eV without spin–orbit coupling.", "Within 0.3 eV of their top, the valence bands have maxima at Γ (one valley), at the zone-boundary point k = (1, 0, 0) (one valley, 0.06 eV lower), at the zone-boundary point k = (1, 0, 0) (one valley, 0.09 eV lower), at a point near k = (0.22, 0, 0.22) (2 valleys, 0.14 eV lower) and further off at other points. Here k is in the reciprocal axes of the conventional cell. Valleys with a barrier of under 15 meV between them count as one.", "The highest power factor is sought among the dopings of 10¹⁷ to 10²¹ per cm³ that give the coefficient the carriers' own sign, and leave the Fermi level within 0.5 eV of the gap. At 600 and 900 K it is still rising at one of those limits.", "The remaining notes are on the crystal's structure and ground state.", "Learned potentials relaxed some other structures of this formula and put them higher, and DFT didn't calculate them, so one may still be lower."]}, "run_times": {"this_property": ["r²SCAN single point, 2 runs (12 atoms): 7 s (30 k-points) and 13 s (108 k-points) on 4 vCPUs (AMD EPYC).", "r²SCAN single point with band energies (12 atoms, 30 k-points, bands at 69 k-points): 7 s on 16 vCPUs (AMD EPYC).", "r²SCAN single point with band energies (12 atoms, 30 k-points, bands at 11 k-points): 9 s on 4 vCPUs (AMD EPYC).", "r²SCAN+SOC single point with band energies, 2 runs (12 atoms, 30 k-points): 20 s (bands at 35 k-points) and 38 s (bands at 115 k-points) on 16 vCPUs (AMD EPYC).", "BoltzTraP2, band interpolation and Boltzmann transport (12 atoms, 11 bands, 122 irreducible k-points): 4 s on 4 vCPUs (AMD EPYC).", "BoltzTraP2, band interpolation and search for valleys (12 atoms, 11 bands, 122 irreducible k-points): 2 s on 4 vCPUs (AMD EPYC).", "Together these used 20 vCPU-minutes."]}}